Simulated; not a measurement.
{"formula": "SrIr2Sb2", "space_group": "C2/m", "property": "relaxed structure and formation energy", "method": {"name": "r²SCAN", "program": "our DFT code", "known_error": "On compounds other than oxides and halides in our tests, it missed measured formation enthalpies by 0.06 eV per atom and volumes by 1.6% on average. Its competing phases and elements may have used any of our builds. Put on one zero, their energies agreed within 0.13 meV per atom in nine of ten, but about one magnetic run in fifty ended in another state."}, "notes": ["A learned potential took the relaxation's first steps, and DFT finished it. No distortion of lower symmetry was looked for, except any that an order of spins or orbitals brings, so the crystal may be unstable against one.", "The values with spin–orbit coupling rest on a further run, with no atom moved. All the others leave it out. In our tests on six compounds, our DFT code and VASP differed by 0.01 eV per atom on average in the coupling's effect on the formation energy.", "The hull is built from a list of measured and predicted phases of these elements, in the same method. Most of those were relaxed by a learned potential and then loosely by DFT, which in a few left the potential's cell as it was.", "In our tests the cohesive energies of 22 transition metals missed by 0.4 eV per atom on average, and a compound carries its elements' errors in proportion.", "The states at the Fermi level are averaged over about 0.1 eV.", "The formation energy is relative to fcc Sr (ferromagnetic in r²SCAN, unlike the real metal; the moments lower that metal by about 8 meV per Sr atom), fcc Ir and rhombohedral Sb."], "values": {"formation_energy_eV_per_atom": -0.54, "energy_above_hull_meV_per_atom": 67, "cohesive_energy_eV_per_atom": 4.77, "band_gap_eV": 0.0, "states_at_fermi_level_per_eV_per_atom": 0.34, "unenhanced_sommerfeld_coefficient_mJ_per_K2_per_mol_of_atoms": 0.8, "density_g_per_cm3": 10.16, "volume_Å3_per_atom": 23.4, "magnetic_order": "none", "formation_energy_with_spin_orbit_eV_per_atom": -0.514, "band_gap_with_spin_orbit_eV": 0.0, "states_at_fermi_level_with_spin_orbit_per_eV_per_atom": 0.35, "dimensions_of_bonding": 3, "is_polar": false, "nearest_neighbours_Å": {"Ir–Sb": 2.61, "Sr–Sb": 3.31}, "neighbours": {"Sr": "10 Sb at 3.31 to 3.98 Å and 8 Ir (4 at 3.38 and 4 at 3.78 Å)", "Ir": "4 Sb (2 at 2.61 and 2 at 2.63 Å), 3 Ir (2 at 3.03 and 1 at 3.16 Å) and 4 Sr (2 at 3.38 and 2 at 3.78 Å)", "Sb": "4 Ir (2 at 2.61 and 2 at 2.63 Å), 2 Sb at 3.21 and 3.27 Å and 5 Sr at 3.31 to 3.98 Å"}, "lowest_mixture_of_other_formulas": [{"formula": "IrSb2", "space_group": "P2_1/c", "share_of_atoms": 0.36, "formation_energy_eV_per_atom": -0.434, "structure_is_from": "the Materials Project"}, {"formula": "Sr5Sb4", "space_group": "Cmce", "share_of_atoms": 0.36, "formation_energy_eV_per_atom": -1.251, "structure_is_by_analogy": true}, {"formula": "Ir", "share_of_atoms": 0.28}], "energy_above_that_mixture_meV_per_atom": 67}, "structure": {"cell": {"a": 5.974, "b": 7.286, "c": 5.98, "beta": 116}, "sites": [["Sr", "2a", 0, 0, 0], ["Ir", "4h", 0, 0.2166, 0.5], ["Sb", "4i", 0.3841, 0, 0.702]], "relaxed_in": "r²SCAN", "before_relaxation": {"source": "a calculated one from the Alexandria database", "space_group": "C2/m", "cell": {"a": 6.01, "b": 7.364, "c": 6.002, "beta": 116.11}, "sites": [["Sr", "2a", 0, 0, 0], ["Ir", "4h", 0, 0.2165, 0.5], ["Sb", "4i", 0.3853, 0, 0.703]]}}, "notes_on_the_results": {"notes": ["Another structure of this formula, one from OQMD in space group P4/nmm, lies 43 meV per atom below the crystal. That structure has a formation energy of −0.582 eV per atom and 22.1 Å³ per atom, and is listed with 10 atoms in its primitive cell. On its own mesh of k-points, that structure's gap is zero in r²SCAN (a full calculation may find another magnetic order, and a gap that differs by about 1 eV).", "No lower state came from starting with parallel spins."]}, "run_times": {"relaxation_and_ground_state": ["The learned potential PET-MAD, first guess at the structure, which DFT may not use (5 atoms): 8 s on 4 vCPUs (AMD EPYC).", "Our DFT code, r²SCAN single point, 5 runs (5 atoms): from 6 s (288 k-points, light settings) to 21 s (768 k-points) on 4 vCPUs, summing to 54 s.", "Our DFT code, r²SCAN relaxation (5 atoms, 384 k-points, 7 steps): 10 s on 16 vCPUs (Intel Xeon).", "Our DFT code, r²SCAN single point with band energies (5 atoms, 384 k-points, bands at 602 k-points): 11 s on 16 vCPUs (AMD EPYC).", "Our DFT code, r²SCAN single point with density of states (5 atoms, 180 k-points, 1,440-point k-mesh for the density of states): 7 s on 16 vCPUs (Intel Xeon).", "Our DFT code, r²SCAN+SOC single point with density of states (5 atoms, 180 k-points, 1,440-point k-mesh for the density of states): 21 s on 16 vCPUs (Intel Xeon).", "Together these used 17 vCPU-minutes."]}}